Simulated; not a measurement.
{"formula": "NaYbS2", "space_group": "R-3m", "property": "a calculation that gave no result", "of": {"calculation": "a metal's optical spectrum", "settings": {"wavelength": 633, "thickness": 10, "windows": true}}, "method": {"name": "a metal's optical spectrum, for the crystal as relaxed in r²SCAN", "program": "dft"}, "notes": ["The remaining notes are on the crystal's structure and ground state.", "r²SCAN binds trivalent Yb too weakly, by about 0.6 eV for each Yb atom beyond its usual error, and divalent YbCl₂ by 0.4, in our tests against measurement. It also puts Yb's filled 4f levels too high, which narrows the gap of a compound of divalent Yb or closes it.", "r²SCAN can give a metal moments that are too large, or that the real one lacks, and can choose the wrong order."], "caution": "The crystal's structure or ground state is in some doubt; see the notes after the results.", "structure": {"cell": {"a": 3.95, "c": 19.53}, "sites": [["Na", "3a", 0, 0, 0], ["Yb", "3b", 0, 0, 0.5], ["S", "6c", 0, 0, 0.2415]], "relaxed_in": "r²SCAN", "starting_structure": "a measured one from the Crystallography Open Database"}, "ground_state": {"method": "r²SCAN", "program": "dft", "energy_above_hull_meV_per_atom": 0, "magnetic_order": "antiferromagnetic"}, "notes_on_the_results": {"notes": ["It was stopped before it finished.", "The remaining notes are on the crystal's structure and ground state.", "Learned potentials relaxed some other structures of this formula and put them higher, and DFT didn't calculate them, so one may still be lower.", "With an open 4f shell on Yb, the crystal may really have a gap: in our tests r²SCAN left none in NaYbS₂, to which HSE06 gave 2.2 eV."]}, "run_times": {"this_calculation": ["r²SCAN single point with independent-particle optics, unfinished (16 atoms, 784 k-points, 120 empty bands, spin-polarised): 5.0 h on 16 vCPUs (AMD EPYC)."]}}